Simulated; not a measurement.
{"formula": "Y4MgSe7", "space_group": "Cm", "property": "effective masses", "method": {"name": "r²SCAN+rVV10 without spin–orbit coupling or phonons, as the bare bands' conductivity masses, averaged over each edge's carriers at 300 K", "program": "The DFT code and BoltzTraP2 26.3.1", "known_error": "In our tests against HSE06 with spin–orbit coupling, r²SCAN's mean masses were 8% off for the electrons of 12 semiconductors and 13% off for the holes of nine, which were mostly too light."}, "notes": ["A carrier's mass is the harmonic mean over directions.", "The distance to the next band is the least at one k-point, among the states within 0.1 eV of the edge.", "Coordinates of k are in the reciprocal axes of the conventional cell."], "caution": "The crystal's structure or ground state is in some doubt; see the notes after the results.", "structure": {"cell": {"a": 13.087, "b": 3.947, "c": 11.987, "beta": 105.2}, "sites": [["Y", "2a", 0, 0, 0], ["Y", "2a", 0.1191, 0, 0.4373], ["Y", "2a", 0.3066, 0, 0.2003], ["Y", "2a", 0.693, 0, 0.7956], ["Mg", "2a", 0.8896, 0, 0.583], ["Se", "2a", 0.0361, 0, 0.7827], ["Se", "2a", 0.2728, 0, 0.6521], ["Se", "2a", 0.3386, 0, 0.9531], ["Se", "2a", 0.507, 0, 0.5177], ["Se", "2a", 0.6611, 0, 0.056], ["Se", "2a", 0.7492, 0, 0.3647], ["Se", "2a", 0.9657, 0, 0.2215]], "relaxed_in": "r²SCAN+rVV10", "starting_structure": "a calculated one from the Alexandria database"}, "values": {"electron_mass_mₑ": 0.6, "electron_masses_by_direction_mₑ": {"along b": 0.31, "at 6° from a": 0.67, "at 6° from the normal to the ab plane": 3.0}, "electron_density_of_states_mass_mₑ": 0.78, "effective_density_of_conduction_states_at_300_K_per_cm3": 1.7e+19, "conduction_bottom_at": "zone-boundary point k = (1, 0, 0)", "distance_to_the_next_conduction_band_eV": 0.48, "hole_mass_mₑ": 0.62, "hole_masses_by_direction_mₑ": {"at 2° from the normal to the ab plane": 0.29, "at 2° from a": 1.1, "along b": 2.0}, "hole_density_of_states_mass_mₑ": 0.86, "effective_density_of_valence_states_at_300_K_per_cm3": 2e+19, "valence_top_at": "Γ", "distance_to_the_next_valence_band_eV": 0.3}, "ground_state": {"method": "r²SCAN+rVV10", "program": "dft", "energy_above_hull_meV_per_atom": 15, "magnetic_order": "none"}, "notes_on_the_results": {"notes": ["The remaining notes are on the crystal's structure and ground state.", "At its size, the gap in r²SCAN+rVV10 is typically 20 to 40% too narrow, by our tests, and can be under half the real one."]}, "run_times": {"this_property": ["r²SCAN+rVV10 single point with band energies, 6 runs (12 atoms, 80 k-points): from 16 s (bands at 64 k-points) to 45 s (bands at 320 k-points) on 16 vCPUs (AMD EPYC), summing to 3.0 min.", "BoltzTraP2, band interpolation and Boltzmann transport (12 atoms, 4 bands, 621 irreducible k-points): 26 s on 4 vCPUs (AMD EPYC).", "Together these used 50 vCPU-minutes."]}}